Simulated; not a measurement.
{"formula": "CrHfNbO6", "space_group": "P4_2nm", "property": "a calculation that gave no result", "of": {"calculation": "magnetocrystalline anisotropy", "settings": {"functional": "r2SCAN", "self-consistent": false}}, "method": {"name": "magnetocrystalline anisotropy, for the crystal as relaxed in r²SCAN+U (U = 1 eV on Cr)", "program": "dft"}, "notes": ["The remaining notes are on the crystal's structure and ground state.", "In our tests on oxides, the gap in r²SCAN with a U missed measured ones by 0.5 eV on average, and was about as often too wide as too narrow.", "r²SCAN+U can choose the wrong magnetic order, or give one to a crystal that really has none."], "structure": {"cell": {"a": 4.714, "c": 9.263}, "sites": [["Cr", "2a", 0, 0, 0], ["Hf", "2a", 0, 0, 0.3306], ["Nb", "2a", 0, 0, 0.6657], ["O", "4c", 0.1889, 0.1889, 0.8331], ["O", "4c", 0.1985, 0.1985, 0.5079], ["O", "4c", 0.1997, 0.1997, 0.1618]], "relaxed_in": "r²SCAN+U (U = 1 eV on Cr)", "starting_structure": "a calculated one from the Alexandria database"}, "ground_state": {"method": "r²SCAN+U", "program": "dft", "energy_above_hull_meV_per_atom": 31, "magnetic_order": "antiferromagnetic"}, "notes_on_the_results": {"notes": ["The anisotropy is not settled, since the spins' response to spin–orbit coupling comes out unstable. An unstable response may be the method's fault, or the calculated collinear order may be no minimum."]}, "run_times": {"this_calculation": ["r²SCAN single point with force-theorem magnetic anisotropy, stopped by an error, 3 runs (36 atoms, 45 k-points, spin-polarised): 3.0 to 3.5 min each on 16 vCPUs (AMD EPYC), summing to 9.4 min."]}}